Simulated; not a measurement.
{"material": "amorphous SiO₂/largely crystalline HfO₂ with an oxide layer of 75% Nb and 25% Mg", "family": "dipole layers between amorphous silica and largely crystalline hafnia", "design": {"dopant": "Mg", "codopant": "Nb", "share": 75}, "added_cations_1e14_per_cm2": {"Mg": 1.81, "Nb": 5.44}, "method": "Learned potentials made this structure. NEP89 quenched the two films, and PET-MAD relaxed them, and then, with every mass set to 25 u, melted the middle of the stack at 5000 K, held it at 3200 K for 4.5 ps, cooled it to 1400 K in 9 ps and then to 100 K, and relaxed it. r²SCAN at 500 eV (PAW, Γ point, dipole correction) then relaxed it for up to 12 steps, towards 0.12 eV/Å. Atoms tagged 0 stayed where the potentials put them, and those tagged 2 moved as one body. The undoped stacks' and crystalline oxides' values were calculated beforehand in the DFT code, with the same PAW files. A threshold shift is the vacuum step of a blank, which is the same stack with a layer of HfO₂, less this stack's.", "check_against_measurements": "This method missed its check: for six elements, differences between mean shifts were 0.32 V off, where 0.25 was allowed and predicting no change gives 0.44. That supports a large change's direction, and not its size. The other quantities are unchecked. No measured shift was compared for Nb.", "limits": "There is no silicon channel, gate metal or fixed charge, and the layer was put at the interface by hand. The potentials have no explicit long-range electrostatics. PET-MAD's energies favour large dipoles more than r²SCAN's do, so it probably exaggerates differences between layers. The slab's free faces can set its gap. The melt's height is fixed by an assumed volume for each oxide, which the added thickness mostly repeats.", "note": "This is one small glass. Its step scatters from glass to glass by 0.6 to 1.2 V, depending on the layer, so only the mean of many is a prediction. A state's shares are as the DFT code divides it among the atoms, and another division would give other shares.", "zero_of_the_shifts": "The blank only adds HfO₂ to HfO₂, which should shift nothing, yet its vacuum step lies 0.26 ± 0.05 V from that of the stack with no layer, for an unknown cause. So the zero of these shifts is unsure by about that much, and those from the blank were mostly more negative than the measured ones. This layer's mean shift is negative from the blank and positive from the stack with no layer, so the calculation doesn't show which way it moves a threshold.", "threshold_shift_of_all_cells_V": {"mean": -0.23, "standard_error": 0.07, "cells": 128, "mean_from_the_stack_with_no_layer": 0.035}, "r2SCAN": {"vacuum_step_hafnia_less_silica_eV": -1.819, "slab_gap_eV": 3.157, "highest_filled_state_shares": {"O": 0.95, "Si": 0.01, "Hf": 0.03, "Nb": 0.01, "Mg": 0.0}, "lowest_empty_state_shares": {"O": 0.34, "Si": 0.0, "Hf": 0.11, "Nb": 0.54, "Mg": 0.0}, "threshold_shift_V": 0.13, "largest_force_left_eV_per_angstrom": 0.11, "dopants": {"Mg": {"effective_coordination_number": 4.59, "oxygen_bond_angstrom": 2.057, "share_of_its_oxygens_on_Si": 0.3, "share_of_its_oxygens_on_Hf": 0.7}, "Nb": {"effective_coordination_number": 4.97, "oxygen_bond_angstrom": 1.942, "share_of_its_oxygens_on_Si": 0.31, "share_of_its_oxygens_on_Hf": 0.52}}, "Si_O_Si_bridges": 42, "oxygens_on_one_Si": 12, "O_O_bonds": 0}, "structure_from_the_learned_potentials": {"cell_angstrom": [10.5, 10.5, 29.0], "elements": "O O O O O O O O O Si O O Si Si O Si Si Si O O O O O O O Si O O O O O Si O O O O O O O O O O Si Si Si O Si O O O Si O O O Si Si O O Si Si Si O Si O Si Si O O Si O Si Si O Hf O O O O O O O Hf Hf O O O Hf Hf O Hf O O O Hf Hf O Hf O O O Hf O O O O O O Hf O O O O Hf O O Hf O Hf Hf O O O O Hf O Hf O O O O O Hf O Hf Hf O Hf Hf O Hf O Hf O O O O O O Nb Nb O Nb O Nb O O O O Nb O O Mg O O Nb O O Mg O", "tags": "1001000100101011101011011101100011011110001100100000001011101111101100002221211212211121211222111111121212112122211111221221121112222212212221221111111111111111111111111", "positions_angstrom": [[2.628, 2.542, 10.139], [7.977, 2.748, 6.76], [0.426, 9.484, 7.342], [3.325, 0.626, 16.442], [2.584, 2.646, 5.633], [4.185, 0.449, 6.094], [9.515, 9.741, 5.156], [1.456, 5.592, 9.661], [2.039, 4.202, 7.659], [7.746, 1.691, 7.956], [5.115, 1.171, 14.401], [6.371, 1.012, 7.499], [2.712, 1.108, 9.39], [0.568, 9.525, 5.716], [4.514, 7.427, 13.031], [5.298, 5.091, 9.586], [1.802, 5.788, 11.223], [9.56, 9.828, 8.13], [0.349, 9.692, 12.273], [1.297, 8.131, 5.219], [8.447, 6.063, 10.081], [4.25, 0.624, 9.512], [8.597, 4.931, 5.519], [8.717, 0.404, 11.397], [7.562, 2.058, 9.554], [3.548, 3.327, 11.227], [0.085, 3.268, 6.131], [5.178, 3.178, 16.942], [5.435, 6.273, 10.717], [8.351, 9.051, 7.375], [9.152, 0.88, 7.96], [5.559, 10.349, 6.752], [4.177, 2.58, 12.498], [9.0, 8.157, 11.782], [2.138, 6.81, 7.394], [1.91, 0.136, 10.461], [9.83, 9.364, 9.644], [6.665, 10.169, 10.027], [2.602, 4.51, 11.803], [9.245, 4.48, 8.103], [2.243, 1.184, 7.785], [7.773, 6.522, 7.47], [9.575, 9.545, 11.229], [4.402, 7.357, 11.418], [9.147, 3.828, 6.594], [1.614, 5.299, 5.336], [5.573, 2.106, 13.177], [8.038, 7.598, 5.133], [1.598, 0.23, 5.383], [6.657, 4.666, 8.73], [1.607, 3.85, 6.141], [4.051, 5.562, 8.652], [10.165, 6.702, 6.499], [6.602, 9.758, 5.612], [7.334, 0.958, 10.748], [1.216, 6.734, 6.059], [3.064, 3.068, 15.173], [8.749, 4.36, 12.486], [5.173, 9.792, 9.533], [2.69, 1.112, 6.216], [8.126, 3.726, 13.837], [0.413, 4.034, 19.169], [7.771, 6.566, 14.794], [4.627, 8.707, 10.563], [1.846, 10.387, 12.089], [8.066, 5.465, 8.65], [4.86, 3.773, 10.385], [6.436, 1.447, 11.973], [8.619, 6.443, 6.097], [5.19, 9.317, 7.984], [2.451, 5.576, 8.407], [8.099, 9.102, 5.763], [5.52, 4.048, 22.05], [4.051, 7.549, 23.437], [2.755, 2.302, 23.812], [1.72, 2.18, 20.232], [5.197, 9.299, 23.862], [6.548, 5.743, 20.247], [3.503, 5.868, 15.166], [8.05, 4.05, 21.86], [8.932, 7.599, 15.266], [6.637, 5.799, 22.34], [1.386, 2.302, 22.337], [7.422, 4.324, 18.239], [1.585, 5.982, 20.235], [7.476, 7.618, 17.635], [1.388, 9.301, 22.335], [5.481, 7.711, 16.909], [10.448, 2.299, 23.864], [0.579, 0.585, 19.557], [9.308, 2.825, 17.474], [2.756, 9.304, 23.81], [2.754, 5.805, 23.811], [4.051, 0.549, 23.44], [5.583, 4.279, 19.066], [6.762, 2.471, 20.163], [8.966, 3.753, 19.355], [7.231, 1.853, 16.073], [6.316, 6.814, 15.365], [2.461, 4.43, 17.715], [2.095, 9.447, 17.151], [2.801, 7.551, 21.852], [0.969, 9.234, 20.3], [5.195, 5.798, 23.862], [0.442, 0.142, 17.678], [8.005, 5.802, 23.816], [5.23, 7.842, 18.991], [5.437, 0.937, 16.418], [0.27, 4.051, 22.05], [6.855, 9.349, 20.296], [0.272, 7.551, 22.049], [10.449, 9.3, 23.862], [9.301, 7.55, 23.442], [0.291, 8.059, 17.307], [9.364, 10.174, 15.468], [4.007, 1.034, 19.904], [3.929, 5.323, 19.82], [0.294, 7.484, 19.278], [4.049, 4.048, 23.44], [8.051, 0.55, 21.858], [8.253, 0.26, 17.749], [8.007, 2.302, 23.817], [8.052, 7.549, 21.858], [8.953, 8.916, 17.055], [9.366, 1.7, 19.827], [6.638, 2.301, 22.342], [9.175, 8.755, 19.228], [2.711, 0.049, 18.914], [2.393, 7.836, 18.541], [2.8, 0.551, 21.854], [5.522, 0.551, 22.05], [9.303, 0.549, 23.441], [0.272, 0.55, 22.046], [1.386, 5.802, 22.336], [3.618, 7.23, 19.908], [5.197, 2.299, 23.867], [6.638, 9.3, 22.34], [7.515, 0.622, 19.563], [5.524, 7.549, 22.049], [9.3, 4.05, 23.444], [8.006, 9.303, 23.815], [7.532, 7.453, 19.632], [2.798, 4.051, 21.856], [10.448, 5.801, 23.865], [5.528, 0.695, 18.687], [8.061, 4.9, 15.064], [2.924, 9.404, 12.772], [5.018, 5.58, 17.467], [2.206, 4.119, 19.577], [2.246, 1.372, 14.937], [1.421, 7.367, 14.042], [3.736, 4.515, 16.309], [1.69, 9.714, 15.118], [9.146, 1.514, 16.155], [0.669, 1.799, 15.617], [7.701, 6.577, 13.173], [2.818, 7.029, 11.204], [5.982, 9.573, 16.428], [8.99, 6.209, 11.852], [6.53, 3.344, 13.704], [9.248, 6.13, 19.522], [10.475, 8.821, 14.37], [3.988, 2.934, 19.478], [3.597, 8.291, 16.096], [3.044, 8.03, 14.214], [1.864, 1.211, 13.034], [9.007, 2.54, 14.452], [7.04, 3.786, 16.438], [0.372, 6.048, 11.938]]}, "structure_after_r2SCAN": {"cell_angstrom": [10.5, 10.5, 29.0], "elements": "O O O O O O O O O Si O O Si Si O Si Si Si O O O O O O O Si O O O O O Si O O O O O O O O O O Si Si Si O Si O O O Si O O O Si Si O O Si Si Si O Si O Si Si O O Si O Si Si O Hf O O O O O O O Hf Hf O O O Hf Hf O Hf O O O Hf Hf O Hf O O O Hf O O O O O O Hf O O O O Hf O O Hf O Hf Hf O O O O Hf O Hf O O O O O Hf O Hf Hf O Hf Hf O Hf O Hf O O O O O O Nb Nb O Nb O Nb O O O O Nb O O Mg O O Nb O O Mg O", "tags": "1001000100101011101011011101100011011110001100100000001011101111101100002221211212211121211222111111121212112122211111221221121112222212212221221111111111111111111111111", "positions_angstrom": [[2.643, 2.61, 10.078], [7.977, 2.748, 6.76], [0.426, 9.484, 7.342], [3.339, 0.979, 16.326], [2.584, 2.646, 5.633], [4.185, 0.449, 6.094], [9.515, 9.741, 5.156], [1.453, 5.604, 9.659], [2.039, 4.202, 7.659], [7.746, 1.691, 7.956], [5.174, 1.243, 14.295], [6.371, 1.012, 7.499], [2.743, 1.16, 9.365], [0.568, 9.525, 5.716], [4.538, 7.534, 12.963], [5.309, 5.127, 9.578], [1.798, 5.839, 11.214], [9.56, 9.828, 8.13], [0.378, 9.816, 12.25], [1.297, 8.131, 5.219], [8.484, 6.148, 10.032], [4.288, 0.692, 9.483], [8.597, 4.931, 5.519], [8.752, 0.49, 11.355], [7.563, 2.103, 9.531], [3.536, 3.382, 11.191], [0.085, 3.268, 6.131], [5.232, 3.544, 16.857], [5.452, 6.344, 10.667], [8.351, 9.051, 7.375], [9.152, 0.88, 7.96], [5.559, 10.349, 6.752], [4.154, 2.581, 12.431], [9.017, 8.271, 11.802], [2.138, 6.81, 7.394], [1.939, 0.196, 10.424], [9.857, 9.386, 9.643], [6.695, 10.194, 9.998], [2.596, 4.557, 11.796], [9.245, 4.48, 8.103], [2.243, 1.184, 7.785], [7.773, 6.522, 7.47], [9.611, 9.633, 11.218], [4.409, 7.416, 11.363], [9.147, 3.828, 6.594], [1.614, 5.299, 5.336], [5.586, 2.191, 13.072], [8.038, 7.598, 5.133], [1.598, 0.23, 5.383], [6.657, 4.666, 8.73], [1.607, 3.85, 6.141], [4.051, 5.562, 8.652], [10.165, 6.702, 6.499], [6.602, 9.758, 5.612], [7.355, 0.994, 10.709], [1.216, 6.734, 6.059], [3.18, 3.356, 14.971], [8.725, 4.51, 12.421], [5.19, 9.845, 9.514], [2.69, 1.112, 6.216], [8.046, 3.921, 13.761], [0.371, 4.572, 18.775], [7.66, 6.779, 14.641], [4.604, 8.777, 10.531], [1.859, 10.514, 12.053], [8.066, 5.465, 8.65], [4.877, 3.834, 10.41], [6.448, 1.482, 11.915], [8.619, 6.443, 6.097], [5.19, 9.317, 7.984], [2.451, 5.576, 8.407], [8.099, 9.102, 5.763], [5.303, 4.482, 21.874], [3.833, 7.982, 23.262], [2.537, 2.735, 23.637], [1.459, 2.708, 20.074], [4.98, 9.732, 23.687], [6.337, 6.15, 20.103], [3.502, 6.237, 15.095], [7.832, 4.483, 21.684], [8.785, 7.845, 15.128], [6.419, 6.232, 22.165], [1.168, 2.735, 22.162], [7.328, 4.641, 18.267], [1.438, 6.409, 20.057], [7.337, 7.696, 17.53], [1.17, 9.734, 22.159], [5.406, 7.929, 16.765], [10.231, 2.732, 23.688], [0.445, 1.091, 19.386], [9.205, 3.28, 17.287], [2.538, 9.737, 23.634], [2.536, 6.238, 23.636], [3.833, 0.982, 23.264], [5.439, 4.633, 18.93], [6.37, 2.721, 20.058], [8.989, 4.31, 19.243], [7.243, 2.049, 16.025], [6.205, 7.093, 15.182], [2.522, 4.676, 17.518], [2.033, 9.918, 17.036], [2.583, 7.984, 21.677], [0.734, 9.696, 20.086], [4.978, 6.231, 23.687], [0.497, 0.83, 17.486], [7.787, 6.235, 23.641], [5.05, 8.245, 18.831], [5.524, 1.112, 16.275], [0.053, 4.484, 21.875], [6.658, 9.793, 20.13], [0.054, 7.984, 21.874], [10.231, 9.734, 23.687], [9.084, 7.983, 23.267], [0.071, 8.632, 17.147], [9.293, 10.485, 15.388], [4.092, 1.399, 19.74], [3.773, 5.726, 19.64], [0.111, 7.94, 19.067], [3.832, 4.481, 23.265], [7.833, 0.984, 21.682], [8.381, 0.654, 17.728], [7.789, 2.736, 23.642], [7.834, 7.982, 21.683], [8.56, 9.246, 16.865], [9.215, 2.234, 19.74], [6.42, 2.734, 22.167], [8.916, 9.071, 19.037], [2.676, 0.451, 18.868], [2.215, 8.237, 18.352], [2.582, 0.984, 21.678], [5.305, 0.984, 21.875], [9.085, 0.982, 23.266], [0.054, 0.984, 21.871], [1.168, 6.235, 22.161], [3.424, 7.633, 19.735], [4.979, 2.733, 23.692], [6.421, 9.733, 22.164], [7.431, 1.049, 19.442], [5.307, 7.983, 21.874], [9.083, 4.483, 23.268], [7.788, 9.736, 23.64], [7.321, 7.839, 19.509], [2.58, 4.484, 21.68], [10.23, 6.234, 23.689], [5.499, 1.005, 18.424], [7.938, 5.119, 14.964], [2.956, 9.574, 12.767], [4.958, 5.943, 17.363], [2.106, 4.533, 19.383], [2.253, 1.669, 14.783], [1.408, 7.676, 14.075], [3.783, 4.764, 16.129], [1.584, 10.16, 15.073], [9.272, 1.824, 16.095], [0.699, 2.25, 15.416], [7.612, 6.701, 13.026], [2.823, 7.074, 11.177], [6.335, 9.778, 16.374], [9.007, 6.333, 11.803], [6.483, 3.483, 13.542], [9.124, 6.499, 19.454], [10.451, 9.07, 14.427], [3.832, 3.276, 19.354], [3.639, 8.75, 15.972], [3.095, 8.175, 14.156], [1.849, 1.394, 12.905], [8.962, 2.778, 14.399], [7.233, 3.951, 16.494], [0.396, 6.148, 11.955]]}, "run_times": ["melt and quench of 2 cells with the learned potential PET-MAD, 64 runs (169 atoms): 3,470 to 7,090 s each on 4 vCPUs (AMD EPYC, Intel Xeon).", "r²SCAN relaxation, 128 runs (169 atoms): 114 to 1,054 s each on 16 vCPUs (AMD EPYC, Intel Xeon).", "HSE06 single point, 4 runs (169 atoms): 475 to 845 s each on 16 vCPUs (AMD EPYC, Intel Xeon)."]}